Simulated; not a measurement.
{"formula": "HfZr2Ir3", "space_group": "Immm", "property": "plasma frequency and Fermi velocity", "method": {"name": "r²SCAN", "program": "The DFT code and BoltzTraP2 26.3.1", "known_error": "In our tests on 28 metals, its plasma frequencies missed the measured ones by 13% in the median and were mostly too high, most of all in the magnets Fe and FeSn, at 1.7 and 2.6 times the measured."}, "notes": ["BoltzTraP2 interpolated the bands from 312 irreducible k-points. The sums over the Fermi surface are at 300 K, without spin–orbit coupling. The plasma frequency is Drude's, unscreened. All electrons are taken to have one mean free path λ, which isn't calculated. Correlations that make electrons heavier are left out."], "values": {"plasma_frequency_eV": 3.72, "rms_fermi_velocity_1e5_m_per_s": 5.72, "resistivity_times_mean_free_path_1e-16_ohm_m2": 21.1, "lowest_plasma_frequency_eV": 2.55, "highest_plasma_frequency_eV": 4.39, "resistivity_times_mean_free_path_along_best_axis_1e-16_ohm_m2": 15.5, "resistivity_times_mean_free_path_along_worst_axis_1e-16_ohm_m2": 48.5}, "structure": {"cell": {"a": 3.233, "b": 4.433, "c": 15.149}, "sites": [["Hf", "2a", 0, 0, 0], ["Zr", "4j", 0.5, 0, 0.3252], ["Ir", "2c", 0.5, 0.5, 0], ["Ir", "4j", 0.5, 0, 0.1438]], "relaxed_in": "r²SCAN", "starting_structure": "a calculated one from the Alexandria database"}, "ground_state": {"method": "r²SCAN", "program": "dft", "energy_above_hull_meV_per_atom": 0, "magnetic_order": "none"}, "notes_on_the_results": {"notes": ["The plasma frequency is 4.39 eV along b, 3.95 along a and 2.55 along c, with a root mean square of 3.72. On their own k-mesh, these sums have 0.29 states per eV and atom at the Fermi level.", "The resistivity times λ is 15.5 × 10⁻¹⁶ Ω m² along b, 17.5 along a and 48.5 along c, with a harmonic mean of 21.1."]}, "run_times": {"this_property": ["r²SCAN single point with band energies (6 atoms, 405 k-points, bands at 128 k-points): 21 s on 4 vCPUs (AMD EPYC).", "r²SCAN single point with band energies, 2 runs (6 atoms, 405 k-points): 9 s (bands at 320 k-points) and 10 s (bands at 312 k-points) on 16 vCPUs (AMD EPYC).", "BoltzTraP2, band interpolation and Boltzmann transport, 2 runs (6 atoms, 6 bands): 6 s (128 irreducible k-points) and 6 s (312 irreducible k-points) on 4 vCPUs (Intel Xeon).", "Together these used 7.3 vCPU-minutes."]}}